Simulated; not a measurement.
{"formula": "BaAsO3", "space_group": "P1", "property": "band gap under pressure", "method": {"name": "r²SCAN, from cells of slightly less and more volume with the shape and atoms relaxed, at 0 K", "program": "dft", "known_error": "In our tests of r²SCAN on nine mostly stiff crystals without moments, the gap's dE/d ln V was on average 1.0 eV from the measured one and its dE/dP 7 meV per GPa, though a soft crystal's error per GPa can be many times that."}, "notes": ["The remaining notes are on the crystal's structure and ground state.", "The gap in r²SCAN is typically 20 to 30% too narrow, by our tests."], "caution": "Some of these results are doubtful; see the notes after them.", "values": {"gap_slope_with_pressure_meV_per_GPa": null, "gap_slope_with_log_volume_eV": null, "least_direct_gap_slope_with_log_volume_eV": null, "hydrostatic_bulk_modulus_GPa": null}, "structure": {"cell": {"a": 5, "b": 5.598, "c": 7.344, "alpha": 107.99, "beta": 108.16, "gamma": 89.46}, "sites": [["Ba", "1a", 0, 0, 0], ["Ba", "1a", 0.2046, 0.6677, 0.465], ["As", "1a", 0.5173, 0.4903, -0.0176], ["As", "1a", 0.6367, 0.1814, 0.5643], ["O", "1a", 0.2998, 0.0994, 0.3915], ["O", "1a", 0.3439, 0.6889, 0.8653], ["O", "1a", 0.3907, 0.4021, 0.1387], ["O", "1a", 0.5147, 0.2047, 0.7962], ["O", "1a", 0.7669, 0.8968, 0.5734], ["O", "1a", 0.8583, 0.6039, 0.0954]], "relaxed_in": "r²SCAN", "starting_structure": "a calculated one from the Open Quantum Materials Database"}, "ground_state": {"method": "r²SCAN", "program": "dft", "energy_above_hull_meV_per_atom": 81, "band_gap_eV": 4.04, "magnetic_order": "none"}, "notes_on_the_results": {"notes": ["Under pressure the structure rearranges, with atoms moving by up to 0.14 Å, so the numbers that follow may be far off, and don't count as results. With 2% less and more volume (steps of 0.02 in ln V), and the shape and atoms relaxed, the pressure changes by +0.40 and −0.53 GPa, which is a bulk modulus of 23.1 GPa. Each 1% of volume changes a by 0.72%, b by 0.22% and c by 0.35%, and the angles too. The r²SCAN gap changes by +11 meV when squeezed and by −20 meV when stretched. Those make no single slope. The squeezed side alone gives a dE/d ln V of −0.53 eV and the stretched side −1.00, and neither counts as a result. The least direct gap changes by +3 meV when squeezed and by +11 meV when stretched. Those make no single slope. The squeezed side alone gives a dE/d ln V of −0.13 eV and the stretched side 0.56, and neither counts as a result.", "The remaining notes are on the crystal's structure and ground state.", "The crystal's relaxation moved far from the starting structure."]}, "run_times": {"this_property": ["r²SCAN relaxation in a fixed cell, 11 runs (10 atoms, 240 k-points): from 33 s (6 steps) to 58 s (8 steps) on 16 vCPUs (AMD EPYC), summing to 8.2 min.", "r²SCAN single point with band energies, 3 runs (10 atoms, 48 k-points): from 8 s (bands at 109 k-points) to 12 s (bands at 95 k-points) on 16 vCPUs (AMD EPYC), summing to 29 s.", "Together these used 2.3 vCPU-hours."]}}